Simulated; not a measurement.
{"material": "amorphous SiO₂/largely crystalline HfO₂ with an oxide layer of U", "family": "dipole layers between amorphous silica and largely crystalline hafnia", "design": {"dopant": "U", "codopant": null, "share": 50}, "added_cations_1e14_per_cm2": {"U": 7.26}, "method": "Learned potentials made this structure. NEP89 quenched the two films, and PET-MAD relaxed them, and then, with every mass set to 25 u, melted the middle of the stack at 5000 K, held it at 3200 K for 4.5 ps, cooled it to 1400 K in 9 ps and then to 100 K, and relaxed it. r²SCAN at 500 eV (PAW, Γ point, dipole correction) then relaxed it for up to 12 steps, towards 0.12 eV/Å. Atoms tagged 0 stayed where the potentials put them, and those tagged 2 moved as one body. The undoped stacks' and crystalline oxides' values were calculated beforehand in the DFT code, with the same PAW files. A threshold shift is the vacuum step of a blank, which is the same stack with a layer of HfO₂, less this stack's.", "check_against_measurements": "This method missed its check: for six elements, differences between mean shifts were 0.32 V off, where 0.25 was allowed and predicting no change gives 0.44. That supports a large change's direction, and not its size. The other quantities are unchecked. No measured shift was compared for U.", "limits": "There is no silicon channel, gate metal or fixed charge, and the layer was put at the interface by hand. The potentials have no explicit long-range electrostatics. PET-MAD's energies favour large dipoles more than r²SCAN's do, so it probably exaggerates differences between layers. The slab's free faces can set its gap. The melt's height is fixed by an assumed volume for each oxide, which the added thickness mostly repeats.", "note": "This is one small glass. Its step scatters from glass to glass by 0.6 to 1.2 V, depending on the layer, so only the mean of many is a prediction. A state's shares are as the DFT code divides it among the atoms, and another division would give other shares.", "zero_of_the_shifts": "The blank only adds HfO₂ to HfO₂, which should shift nothing, yet its vacuum step lies 0.26 ± 0.05 V from that of the stack with no layer, for an unknown cause. So the zero of these shifts is unsure by about that much, and those from the blank were mostly more negative than the measured ones.", "threshold_shift_of_all_cells_V": {"mean": -0.264, "standard_error": 0.067, "cells": 119, "mean_from_the_stack_with_no_layer": -0.005}, "r2SCAN": {"vacuum_step_hafnia_less_silica_eV": -1.702, "slab_gap_eV": 1.577, "highest_filled_state_shares": {"O": 0.95, "Si": 0.0, "Hf": 0.05, "U": 0.0}, "lowest_empty_state_shares": {"O": 0.09, "Si": 0.0, "Hf": 0.0, "U": 0.91}, "threshold_shift_V": -0.242, "largest_force_left_eV_per_angstrom": 0.772, "dopants": {"U": {"effective_coordination_number": 4.61, "oxygen_bond_angstrom": 2.025, "share_of_its_oxygens_on_Si": 0.33, "share_of_its_oxygens_on_Hf": 0.5}}, "Si_O_Si_bridges": 37, "oxygens_on_one_Si": 22, "O_O_bonds": 0}, "structure_from_the_learned_potentials": {"cell_angstrom": [10.5, 10.5, 31.0], "elements": "O O O O O Si Si O Si Si Si Si O O O O O O Si O O O Si O Si Si O Si Si O O O O O O Si O O O O Si O O O O Si Si Si O O O Si Si Si O O O O O O O Si O O O Si O O Si Si O O Hf Hf O Hf Hf O Hf O O O O O Hf O O O O Hf O O Hf Hf Hf Hf Hf O Hf O O Hf Hf O O O O O O O O Hf O O Hf O Hf O O O O O Hf O O Hf O O O O O Hf O O O O Hf O Hf O O O Hf O O O U U O O O O O O O O U U O U O O U O O U O O O O O O O U O O", "tags": "11100010101011010011110001001100010111001110101101010011110111000111000021212112221112111112212111112221211122222222222121111112212221112112122211111111111111111111111111111111", "positions_angstrom": [[7.18, 0.735, 9.784], [0.847, 8.108, 8.963], [8.856, 9.511, 13.459], [3.056, 2.138, 5.464], [9.836, 2.84, 7.757], [6.588, 8.017, 8.713], [1.143, 7.541, 14.807], [6.633, 6.939, 7.509], [2.456, 8.224, 9.286], [5.746, 5.693, 7.021], [3.952, 5.207, 13.49], [9.728, 3.36, 6.202], [8.345, 5.002, 17.057], [9.753, 1.767, 11.922], [7.892, 8.933, 8.559], [2.018, 9.639, 22.085], [4.562, 0.267, 6.631], [6.863, 2.815, 7.697], [7.797, 6.456, 10.822], [9.007, 9.668, 10.728], [4.792, 0.865, 11.411], [6.499, 7.171, 10.092], [1.737, 2.535, 6.298], [1.404, 1.349, 7.374], [3.181, 6.99, 6.877], [0.026, 6.854, 9.647], [0.522, 5.616, 8.706], [4.098, 9.515, 7.498], [8.202, 9.074, 12.052], [0.831, 9.929, 11.577], [2.936, 9.624, 8.649], [5.341, 8.984, 8.387], [10.031, 4.957, 6.328], [0.709, 1.499, 9.839], [1.696, 6.51, 6.476], [0.633, 1.032, 11.408], [2.68, 8.231, 10.887], [0.511, 6.048, 14.642], [3.284, 7.019, 8.511], [5.412, 4.876, 8.383], [4.769, 1.151, 19.618], [6.998, 1.905, 12.211], [4.564, 6.688, 13.533], [1.871, 3.975, 7.066], [1.915, 1.625, 12.245], [6.883, 3.196, 6.102], [0.997, 4.814, 13.709], [6.946, 5.793, 17.106], [3.531, 8.483, 6.375], [1.22, 7.509, 18.03], [0.426, 2.668, 5.342], [1.321, 8.383, 11.788], [5.512, 3.273, 8.497], [0.095, 1.511, 8.329], [7.764, 4.922, 11.286], [8.134, 7.466, 12.056], [8.94, 6.658, 9.658], [7.436, 9.474, 16.486], [6.562, 4.777, 5.972], [0.062, 8.505, 15.584], [1.369, 3.415, 14.479], [8.406, 10.236, 9.318], [9.449, 0.382, 8.231], [4.343, 6.039, 6.297], [8.344, 2.953, 5.494], [6.45, 0.712, 11.265], [5.434, 2.893, 10.033], [2.726, 3.811, 10.499], [0.892, 5.282, 7.167], [4.426, 1.811, 6.255], [4.299, 2.592, 7.678], [5.72, 2.302, 5.407], [7.393, 1.823, 25.228], [3.772, 8.94, 21.33], [2.14, 0.68, 25.648], [2.953, 6.628, 18.968], [3.892, 1.83, 25.228], [9.117, 9.277, 21.963], [0.5, 8.44, 21.457], [2.137, 5.933, 25.656], [0.39, 3.083, 23.649], [9.14, 8.373, 25.597], [5.658, 9.44, 22.037], [4.397, 6.866, 17.542], [3.897, 3.524, 21.203], [5.645, 0.679, 25.651], [7.49, 4.049, 19.789], [1.472, 8.22, 13.363], [1.61, 0.792, 18.405], [7.391, 2.873, 21.463], [1.355, 5.294, 19.606], [0.388, 5.608, 23.841], [3.888, 7.083, 25.225], [4.539, 7.262, 15.486], [9.141, 9.741, 24.119], [6.134, 5.643, 19.941], [5.541, 8.626, 18.256], [5.725, 4.287, 21.901], [4.294, 3.872, 16.81], [2.813, 4.751, 17.799], [9.138, 5.931, 25.658], [0.389, 1.826, 25.228], [5.641, 9.744, 24.123], [3.78, 0.206, 20.468], [5.64, 5.935, 25.655], [2.313, 4.596, 22.073], [5.592, 2.167, 16.498], [5.609, 1.949, 20.829], [7.392, 0.358, 23.83], [5.639, 3.122, 25.603], [9.141, 3.118, 25.611], [2.139, 9.747, 24.119], [2.137, 8.374, 25.591], [0.389, 8.334, 23.638], [7.391, 7.08, 25.228], [0.389, 0.361, 23.833], [9.14, 4.49, 24.136], [7.399, 3.081, 23.649], [5.636, 8.376, 25.597], [2.307, 7.554, 20.729], [3.891, 8.335, 23.639], [0.151, 3.077, 17.225], [8.764, 3.414, 18.178], [8.19, 1.571, 18.099], [0.067, 9.486, 19.786], [7.325, 8.493, 21.495], [10.219, 6.577, 21.289], [7.395, 8.33, 23.641], [3.889, 5.608, 23.842], [10.294, 4.428, 12.696], [3.893, 0.361, 23.835], [5.64, 4.496, 24.133], [2.142, 3.121, 25.603], [0.077, 0.958, 14.827], [7.209, 6.603, 21.23], [10.142, 3.39, 19.628], [0.388, 7.082, 25.225], [6.906, 6.869, 18.375], [8.805, 0.099, 19.323], [9.139, 0.675, 25.649], [4.008, 2.551, 19.107], [7.392, 5.607, 23.841], [2.137, 4.494, 24.132], [3.892, 3.083, 23.646], [4.954, 7.67, 20.045], [8.421, 1.329, 20.842], [1.667, 2.967, 18.464], [8.517, 3.309, 12.641], [6.731, 9.731, 11.843], [5.899, 4.653, 17.757], [7.831, 1.081, 15.098], [0.403, 7.137, 11.226], [5.764, 9.931, 14.197], [4.898, 9.066, 16.362], [2.266, 10.342, 15.891], [9.076, 4.133, 22.034], [1.989, 1.465, 14.823], [3.74, 2.567, 11.263], [3.273, 8.871, 18.589], [9.051, 10.052, 15.49], [2.385, 5.275, 13.014], [1.96, 2.831, 20.464], [0.363, 4.68, 21.162], [4.136, 5.154, 20.074], [7.72, 4.057, 14.062], [5.725, 0.533, 15.58], [7.369, 9.254, 19.572], [5.424, 0.233, 18.457], [4.067, 4.856, 15.131], [4.582, 3.981, 12.638], [6.414, 6.496, 15.785], [2.537, 7.488, 15.59], [9.894, 10.195, 17.467], [1.4, 9.415, 17.9], [3.872, 1.603, 14.409], [2.793, 2.456, 16.732]]}, "structure_after_r2SCAN": {"cell_angstrom": [10.5, 10.5, 31.0], "elements": "O O O O O Si Si O Si Si Si Si O O O O O O Si O O O Si O Si Si O Si Si O O O O O O Si O O O O Si O O O O Si Si Si O O O Si Si Si O O O O O O O Si O O O Si O O Si Si O O Hf Hf O Hf Hf O Hf O O O O O Hf O O O O Hf O O Hf Hf Hf Hf Hf O Hf O O Hf Hf O O O O O O O O Hf O O Hf O Hf O O O O O Hf O O Hf O O O O O Hf O O O O Hf O Hf O O O Hf O O O U U O O O O O O O O U U O U O O U O O U O O O O O O O U O O", "tags": "11100010101011010011110001001100010111001110101101010011110111000111000021212112221112111112212111112221211122222222222121111112212221112112122211111111111111111111111111111111", "positions_angstrom": [[7.274, 0.716, 9.827], [0.861, 8.114, 8.988], [9.156, 9.392, 13.466], [3.056, 2.138, 5.464], [9.836, 2.84, 7.757], [6.588, 8.017, 8.713], [1.354, 7.64, 14.83], [6.633, 6.939, 7.509], [2.476, 8.227, 9.283], [5.746, 5.693, 7.021], [4.067, 5.238, 13.567], [9.728, 3.36, 6.202], [8.488, 5.052, 16.908], [9.754, 1.738, 12.022], [7.892, 8.933, 8.559], [2.296, 9.858, 22.04], [4.562, 0.267, 6.631], [6.863, 2.815, 7.697], [7.806, 6.522, 10.834], [9.083, 9.608, 10.715], [4.878, 0.724, 11.3], [6.506, 7.206, 10.114], [1.737, 2.535, 6.298], [1.404, 1.349, 7.374], [3.181, 6.99, 6.877], [0.067, 6.853, 9.672], [0.522, 5.616, 8.706], [4.098, 9.515, 7.498], [8.348, 9.093, 12.098], [0.896, 9.955, 11.586], [2.936, 9.624, 8.649], [5.341, 8.984, 8.387], [10.031, 4.957, 6.328], [0.636, 1.53, 9.865], [1.696, 6.51, 6.476], [0.64, 1.051, 11.414], [2.741, 8.241, 10.877], [0.728, 6.143, 14.661], [3.284, 7.019, 8.511], [5.412, 4.876, 8.383], [5.009, 1.348, 19.488], [6.888, 2.079, 12.146], [4.469, 6.777, 13.631], [1.871, 3.975, 7.066], [1.865, 1.688, 12.308], [6.883, 3.196, 6.102], [1.002, 4.879, 13.689], [7.122, 5.903, 16.984], [3.531, 8.483, 6.375], [1.293, 7.504, 18.108], [0.426, 2.668, 5.342], [1.403, 8.41, 11.786], [5.512, 3.273, 8.497], [0.095, 1.511, 8.329], [7.75, 4.971, 11.298], [8.116, 7.494, 12.095], [8.976, 6.681, 9.712], [7.594, 9.313, 16.452], [6.562, 4.777, 5.972], [0.318, 8.61, 15.644], [1.07, 3.431, 14.496], [8.458, 10.203, 9.321], [9.449, 0.382, 8.231], [4.343, 6.039, 6.297], [8.344, 2.953, 5.494], [6.511, 0.743, 11.265], [5.482, 2.864, 10.036], [2.909, 3.551, 10.528], [0.892, 5.282, 7.167], [4.426, 1.811, 6.255], [4.299, 2.592, 7.678], [5.72, 2.302, 5.407], [7.639, 2.099, 25.195], [4.065, 9.202, 21.258], [2.386, 0.956, 25.614], [3.152, 6.823, 18.845], [4.138, 2.106, 25.194], [9.395, 9.528, 21.89], [0.799, 8.662, 21.429], [2.383, 6.209, 25.622], [0.636, 3.359, 23.616], [9.386, 8.649, 25.564], [5.924, 9.732, 21.989], [4.646, 7.231, 17.542], [4.145, 3.88, 21.37], [5.891, 0.955, 25.618], [7.74, 4.284, 19.726], [1.645, 8.231, 13.352], [1.53, 1.052, 18.12], [7.538, 3.163, 21.436], [1.548, 5.367, 19.553], [0.634, 5.884, 23.808], [4.134, 7.359, 25.192], [4.749, 7.631, 15.438], [9.387, 10.017, 24.086], [6.381, 5.918, 19.86], [6.133, 8.88, 18.172], [5.99, 4.593, 21.922], [4.577, 3.757, 16.805], [3.11, 4.787, 17.766], [9.384, 6.207, 25.625], [0.635, 2.102, 25.195], [5.887, 10.02, 24.089], [3.979, 0.407, 20.3], [5.886, 6.211, 25.622], [2.489, 4.864, 22.043], [5.576, 1.954, 16.07], [5.629, 2.39, 20.68], [7.638, 0.634, 23.797], [5.885, 3.398, 25.569], [9.387, 3.394, 25.578], [2.385, 10.023, 24.086], [2.383, 8.65, 25.558], [0.635, 8.61, 23.605], [7.637, 7.356, 25.194], [0.635, 0.637, 23.8], [9.386, 4.766, 24.103], [7.645, 3.357, 23.616], [5.882, 8.652, 25.564], [2.644, 7.762, 20.653], [4.137, 8.611, 23.606], [0.403, 3.554, 17.247], [9.034, 3.59, 18.165], [8.65, 1.717, 17.984], [0.409, 9.765, 19.786], [7.574, 8.72, 21.475], [10.535, 6.768, 21.223], [7.641, 8.606, 23.608], [4.135, 5.884, 23.809], [10.269, 4.586, 12.666], [4.139, 0.637, 23.802], [5.886, 4.772, 24.1], [2.388, 3.397, 25.57], [0.074, 0.853, 15.066], [7.449, 6.835, 21.176], [10.432, 3.359, 19.696], [0.634, 7.358, 25.192], [7.224, 6.97, 18.266], [9.13, 0.321, 19.407], [9.385, 0.951, 25.616], [4.316, 2.442, 18.445], [7.638, 5.883, 23.808], [2.383, 4.77, 24.098], [4.138, 3.359, 23.612], [5.325, 8.058, 19.925], [8.448, 1.563, 20.814], [1.911, 3.07, 18.396], [8.526, 3.397, 12.541], [6.955, 9.926, 12.095], [6.056, 4.81, 17.65], [7.59, 0.794, 14.724], [0.464, 7.154, 11.255], [5.278, 9.316, 14.093], [5.069, 9.498, 16.525], [2.829, 10.605, 15.282], [9.266, 4.416, 21.966], [2.058, 1.698, 14.645], [4.023, 2.61, 11.552], [3.119, 9.118, 18.445], [9.081, 10.078, 15.474], [2.496, 5.019, 13.069], [2.567, 2.986, 20.314], [0.556, 4.842, 21.108], [4.395, 5.39, 20.039], [7.821, 3.958, 14.101], [5.478, 0.447, 14.984], [7.872, 9.322, 19.52], [6.004, 0.351, 18.71], [4.267, 4.67, 15.089], [4.857, 4.265, 12.53], [6.528, 6.674, 15.716], [2.719, 7.68, 15.681], [9.914, 9.998, 17.524], [1.384, 9.445, 17.77], [4.037, 1.874, 13.759], [2.832, 2.593, 16.337]]}, "run_times": ["melt and quench of 2 cells with the learned potential PET-MAD, 64 runs (176 atoms): 2,322 to 5,152 s each on 4 vCPUs (AMD EPYC, Intel Xeon).", "r²SCAN relaxation, 127 runs (176 atoms): 468 to 9,899 s each on 16 vCPUs (AMD EPYC, Intel Xeon).", "HSE06 single point, 4 runs (176 atoms): 691 to 1,403 s each on 16 vCPUs (AMD EPYC, Intel Xeon)."]}